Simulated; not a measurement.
{"formula": "Cs5LiSb2", "space_group": "P6_3/mmc", "property": "Mössbauer parameters", "of": {"nucleus": "121Sb"}, "method": {"name": "r²SCAN+rVV10", "program": "dft", "known_error": "In our tests its isomer shifts missed 16 measured ones by 0.5 mm/s on average, and its quadrupole couplings missed 83 measured ones of various elements, three of them Sb's, by 10% in the median."}, "notes": ["The parameters are for atoms at rest. Velocities are for the γ ray of 37.13 keV. The coupling is eQVzz, for the ground level's tabulated quadrupole moment Q of −543 mb (Stone, IAEA, INDC(NDS)-0833, 2021).", "The isomer shift is against InSb, from the density at the nucleus by a straight line that is fitted to the measured shifts of 16 sites. In our tests that line put InSb itself at +0.47 mm/s, and not at zero. How well it ranks similar crystals hasn't been tested.", "Spin–orbit coupling is left out, which can move the gradients at and beside Sb. In our tests it moved some heavy elements' by next to nothing, and Bi's in Bi₂Se₃ by over half.", "The remaining notes are on the crystal's structure and ground state.", "Without spin–orbit coupling, a narrow gap in r²SCAN+rVV10 of a compound of Sb, Te, Hg or Tl can be too wide as well as too narrow."], "structure": {"cell": {"a": 6.551, "c": 21.31}, "sites": [["Cs", "2c", "1/3", "2/3", 0.25], ["Cs", "4e", 0, 0, 0.1384], ["Cs", "4f", "1/3", "2/3", 0.0532], ["Li", "2d", "1/3", "2/3", 0.75], ["Sb", "4f", "1/3", "2/3", 0.627]], "relaxed_in": "r²SCAN+rVV10", "starting_structure": "a calculated one from the Alexandria database"}, "values": {"sites": {"Sb": {"isomer_shift_mm_per_s": 0.8, "quadrupole_coupling_mm_per_s": 0.14, "Vzz_1e21_V_per_m2": -0.31, "asymmetry": 0, "Vzz_axis": "along c (towards a neighbouring Li)"}}}, "ground_state": {"method": "r²SCAN+rVV10", "program": "dft", "energy_above_hull_meV_per_atom": 31, "magnetic_order": "none"}, "notes_on_the_results": {"notes": ["By Löwdin's projections, Sb's valence shell holds 1.63 s and 4.10 p electrons, of which the p orbital along the axis of Vzz holds 1.39 electrons, and the two across it 1.36 each on average. These counts move charge from anions to cations, so they compare only between sites with like neighbours, and to about 0.03 electron. In our tests an imbalance of under 0.2 electron followed the gradient poorly. In a few test crystals an s electron was worth about −19 mm/s of shift, and a p electron +1."]}, "run_times": {"this_property": ["r²SCAN+rVV10 single point with electric field gradients (16 atoms, 72 k-points): 65 s on 4 vCPUs (Intel Xeon).", "r²SCAN+rVV10 single point (16 atoms, 72 k-points): 91 s on 4 vCPUs (Intel Xeon).", "Together these used 10 vCPU-minutes."]}}